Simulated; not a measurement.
{"formula": "Ba2LaPd4Sn3", "space_group": "P-4m2", "property": "relaxed structure and formation energy", "method": {"name": "r²SCAN", "program": "dft", "known_error": "On alloys and other crystals with few anions or none in our tests, it missed measured formation enthalpies by 0.05 eV per atom and volumes by 1.5% on average. Its competing phases and elements may have used any of our builds. Put on one zero, their energies agreed within 0.13 meV per atom in nine of ten, but about one magnetic run in fifty ended in another state."}, "notes": ["A learned potential took the relaxation's first steps, and DFT finished it. No distortion of lower symmetry was looked for, except any that an order of spins or orbitals brings, so the crystal may be unstable against one.", "The values with spin–orbit coupling rest on a further run, with no atom moved. All the others leave it out.", "The hull is built from a list of measured and predicted phases of these elements, in the same method. Most of those were relaxed by a learned potential and then loosely by DFT, which in a few left the potential's cell as it was.", "In our tests the cohesive energies of 22 transition metals missed by 0.4 eV per atom on average, and a compound carries its elements' errors in proportion.", "The states at the Fermi level are averaged over about 0.1 eV.", "A label such as Pd1 counts that element's sites, in the structure's order.", "Our list of phases has no other structure of this formula, so none was compared.", "r²SCAN puts grey tin, the reference for Sn, about 0.1 eV per atom too far below white tin, the metal (against the real difference in Mehl et al., arXiv:2010.07168). So a metal's formation energy can be about 0.1 eV too high for each Sn atom, as our fit to measured intermetallics also finds, with a wide scatter. That changes its energy above the hull only where elemental Sn is a competing phase."], "values": {"formation_energy_eV_per_atom": -0.8, "energy_above_hull_meV_per_atom": 58, "cohesive_energy_eV_per_atom": 4.22, "band_gap_eV": 0.0, "states_at_fermi_level_per_eV_per_atom": 0.54, "unenhanced_sommerfeld_coefficient_mJ_per_K2_per_mol_of_atoms": 1.28, "density_g_per_cm3": 7.68, "volume_Å3_per_atom": 25.83, "magnetic_order": "none", "formation_energy_with_spin_orbit_eV_per_atom": -0.797, "band_gap_with_spin_orbit_eV": 0.0, "states_at_fermi_level_with_spin_orbit_per_eV_per_atom": 0.54, "dimensions_of_bonding": 3, "is_polar": false, "nearest_neighbours_Å": {"Pd–Sn": 2.71, "La–Pd": 2.9, "Ba–Pd": 3.51}, "neighbours": {"Ba": "8 Pd (4 at 3.51 and 4 at 3.68 Å), 7 Sn (4 at 3.64, 1 at 3.83 and 2 at 3.87 Å) and 2 La at 3.87 Å", "La": "4 Pd at 2.90 Å, 4 Sn at 3.40 Å and 4 Ba at 3.87 Å [distorted cuboctahedron]", "Pd1 and Pd2": "4 Sn at 2.72 Å, 4 Pd at 3.40 Å and 4 Ba at 3.51 Å", "Pd3": "3 Sn (1 at 2.71 and 2 at 2.90 Å), 2 La at 2.90 Å and 4 Ba at 3.68 Å", "Sn1": "4 Pd at 2.90 Å, 4 La at 3.40 Å and 4 Ba at 3.87 Å [distorted cuboctahedron]", "Sn2": "5 Pd (1 at 2.71 and 4 at 2.72 Å) and 5 Ba (4 at 3.64 and 1 at 3.83 Å)"}, "lowest_mixture_of_other_formulas": [{"formula": "BaPdSn", "space_group": "P2_1/c", "share_of_atoms": 0.6, "formation_energy_eV_per_atom": -0.83, "structure_is_from": "OQMD"}, {"formula": "LaPd2Sn", "space_group": "Pnma", "share_of_atoms": 0.4, "formation_energy_eV_per_atom": -0.9, "structure_is_from": "Alexandria"}], "energy_above_that_mixture_meV_per_atom": 58}, "structure": {"cell": {"a": 4.806, "c": 11.185}, "sites": [["Ba", "2g", 0, 0.5, 0.2709], ["La", "1a", 0, 0, 0], ["Pd", "1c", 0.5, 0.5, 0.5], ["Pd", "1d", 0, 0, 0.5], ["Pd", "2g", 0, 0.5, 0.8553], ["Sn", "1b", 0.5, 0.5, 0], ["Sn", "2g", 0, 0.5, 0.6132]], "relaxed_in": "r²SCAN", "before_relaxation": {"source": "a calculated one from the Alexandria database", "space_group": "P-4m2", "cell": {"a": 4.826, "c": 11.309}, "sites": [["Ba", "2g", 0, 0.5, 0.2713], ["La", "1a", 0, 0, 0], ["Pd", "1c", 0.5, 0.5, 0.5], ["Pd", "1d", 0, 0, 0.5], ["Pd", "2g", 0, 0.5, 0.8555], ["Sn", "1b", 0.5, 0.5, 0], ["Sn", "2g", 0, 0.5, 0.6139]]}}, "notes_on_the_results": {"notes": ["The formation energy is relative to bcc Ba, double hcp La, fcc Pd (ferromagnetic in r²SCAN, unlike the real metal; the moments lower that metal by about 10 meV per Pd atom) and grey Sn.", "No lower state came from starting with parallel spins."]}, "run_times": {"relaxation_and_ground_state": ["The learned potential PET-MAD, first guess at the structure, which DFT may not use (10 atoms): 10 s on 4 vCPUs (Intel Xeon).", "r²SCAN single point, 5 runs (10 atoms): from 14 s (128 k-points, light settings) to 32 s (384 k-points) on 4 vCPUs (AMD EPYC), summing to 1.9 min.", "r²SCAN relaxation (10 atoms, 144 k-points, 5 steps): 16 s on 16 vCPUs (AMD EPYC).", "r²SCAN single point with band energies (10 atoms, 192 k-points, bands at 101 k-points): 15 s on 16 vCPUs (AMD EPYC).", "r²SCAN single point with density of states (10 atoms, 72 k-points, 576-point k-mesh for the density of states): 33 s on 4 vCPUs (AMD EPYC).", "r²SCAN+SOC single point with density of states (10 atoms, 72 k-points, 576-point k-mesh for the density of states): 28 s on 16 vCPUs (AMD EPYC).", "Together these used 26 vCPU-minutes."]}}